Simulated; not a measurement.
{"formula": "Mg2ZnTe3", "space_group": "Cc", "property": "point defect", "of": {"defect": "Al on Mg's site", "site": ["Mg", "4a", 0, 0.0841, 0]}, "method": {"name": "HSE06 supercell at one k-point, with the atoms held where r²SCAN+rVV10 left them after a search in PBEsol, and corrected for its size", "program": "VASP 6.6.1, with our DFT code for the band gap and the permittivities, and pydefect 0.10.1 for the correction", "known_error": "Twenty donors' levels were 0.13 eV from measured ones on average, but the eight deeper than 0.1 eV were 0.3 off and the worst 1.2."}, "notes": ["Only the nearest neighbours are listed, so longer bonds may be left out.", "The remaining notes are on the crystal's structure and ground state.", "The gap in r²SCAN+rVV10 is typically 20 to 30% too narrow, by our tests.", "With spin–orbit coupling a gap in r²SCAN+rVV10 is usually too narrow, so it needn't be nearer the real one than the gap without."], "caution": "Some of these results are doubtful; see the notes after them.", "values": {"host_band_gap_eV": 2.93, "stable_charges": null, "transition_levels": [{"charges": "+1/-1", "above_valence_band_eV": null, "below_conduction_band_eV": null}]}, "structure": {"cell": {"a": 7.737, "b": 13.444, "c": 7.714, "beta": 109.17}, "sites": [["Mg", "4a", 0, 0.0841, 0], ["Mg", "4a", 0.0006, 0.253, 0.5006], ["Zn", "4a", 0.0012, 0.4199, 0.0014], ["Te", "4a", 0.3633, 0.4159, 0.1189], ["Te", "4a", 0.3799, 0.2421, 0.6199], ["Te", "4a", 0.3824, 0.077, 0.1364]], "relaxed_in": "r²SCAN+rVV10", "starting_structure": "a calculated one from the Alexandria database"}, "ground_state": {"method": "r²SCAN+rVV10", "program": "our DFT code", "energy_above_hull_meV_per_atom": 14, "magnetic_order": "none"}, "notes_on_the_results": {"notes": ["Charges from +1 to −1 were calculated, in a supercell of 48 atoms whose images lie 11.8 Å apart. There, at one mean-value k-point, away from Γ, VASP relaxed 13 defect structures with PBEsol, and then, with r²SCAN+rVV10, the best at each charge that the defect held. A relaxation stops, often at its first step in the second functional, once it is predicted to gain under 4 meV more in the first or 8 meV in the second, and that gain is counted. One that runs out of steps may have up to 50 meV left. The size correction (after Kumagai and Oba) uses a static permittivity of 8.2. Of two sites it is on the one that is lowest at a charge of +1, by 0.00 eV in PBEsol. Its other charges were started only there, and on another site its levels may differ.", "VASP then ran HSE06 on four of the defect's structures and on the perfect cell, with the atoms held. Those are the states that were stable in r²SCAN or might become so, and the hybrid hasn't tested any other charge. The valence-band top is the perfect cell's highest level, moved by r²SCAN's step from its k-point to the true top, and the gap of 2.9 eV is HSE06's by our DFT code. These values leave out spin–orbit coupling, which narrows the ground state's gap by 0.25 eV.", "As the Fermi level rises through the gap, the defect's charge seems to go from +1 to −1. (+1/−1) isn't settled: at a charge of 0, the study in r²SCAN, with self-interaction taken out, traps its electron, and the hybrid binds it less than that study does, and by under 0.6 eV if at all, on a structure from that study. Whatever that state's energy, the charges +1 and −1 cross 2.53 eV above the valence-band top and 0.40 eV below the conduction-band bottom, so the donor level is at least that deep. The charge of −1 may not be stable at all, since the state at a charge of 0 may lie lower.", "Counting from the valence-band top, the study from r²SCAN+rVV10's energies, in the same gap, has (+1/0) at 2.46 eV; (0/−1) at 2.54 eV. That study's energy at a charge of 0 isn't plain r²SCAN's, whose self-interaction tends to spread a carrier. The trapped electron's energy is taken from its orbital, as calculated in the same structure without that carrier. Not all of that study's levels are settled.", "At a charge of +1, it has 4 Te at 2.66 Å, where Mg had 4 Te at 2.78 Å. At a charge of −1, it has 3 Te at 2.76 to 2.86 Å and 2 Mg at 2.99 Å, where Mg had 4 Te at 2.78 Å (of which 1 Te is now 4.20 Å away), and lies 1.8 Å off the site.", "With self-interaction taken out, the study in r²SCAN traps an electron 0.47 eV from the conduction-band bottom, at a charge of 0. Methods can differ by half an eV or more on such a carrier, even on one structure.", "These further numbers aren't settled. A state at a charge of 0 isn't counted, since a carrier is bound less than in r²SCAN with its self-interaction taken out. If it is counted, then by HSE06's own states, at +1, 0 and −1, the metastable (+1/0) lies 0.21 eV below the conduction-band bottom.", "HSE06 often makes so wide a gap too narrow, by a few tenths of an eV or, in the widest, by over 2 eV, so levels may lie further from one edge or both than is given, and one just inside the true gap may be missed."]}, "run_times": {"this_property": ["Our DFT code, r²SCAN single point, 2 runs (12 atoms): 28 s (3×3×3 k-mesh) and 40 s (5×5×5 k-mesh) on 4 vCPUs.", "Our DFT code, r²SCAN single point with band energies, 3 runs (12 atoms): from 17 s (4×4×4 k-mesh, bands at 4 k-points) to 2.6 min (3×3×3 k-mesh, bands at 80 k-points) on 4 vCPUs, summing to 3.2 min.", "Our DFT code, HSE06 single point with band energies (12 atoms, 3×3×3 k-mesh, bands at 3 k-points): 75 s on 16 vCPUs (AMD EPYC).", "Our DFT code, r²SCAN DFPT Γ-point phonons, permittivity and Born charges with their ground state (12 atoms, 36 k-points, further k-points of its own for the field's response): 8.8 min on 4 vCPUs (Intel Xeon Platinum 8259CL).", "pydefect, finite-size charge corrections, 19 runs: 2 to 4 s each on 4 vCPUs (AMD EPYC), summing to 55 s.", "Its runs, timed or not, include those on the perfect crystal, and the semilocal search for the defect's structures."]}}